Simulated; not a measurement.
{"formula": "BiTeO4", "space_group": "C2", "property": "piezoelectric response", "method": {"name": "r²SCAN, from the Berry phases and stresses of strained cells, the Born charges and the vibrations at Γ, at 0 K", "program": "dft", "known_error": "In our tests of r²SCAN on three crystals like wurtzite, d₃₃ was 2 to 20% from the measured one, and a soft crystal's coefficients, or those whose electrons' and atoms' parts largely cancel, can be much further off."}, "notes": ["The coefficients are the independent ones of one domain, in Voigt's notation, with x along a and y in the plane of a and b. e is for a held strain, and d for a free crystal.", "The values leave out spin–orbit coupling.", "The remaining notes are on the crystal's structure and ground state.", "With spin–orbit coupling a gap in r²SCAN is usually too narrow, so it needn't be nearer the real one than the gap without."], "values": {"largest_longitudinal_e_C_per_m2": 2.97, "largest_longitudinal_d_pC_per_N": 40.0, "largest_shear_d_pC_per_N": 94.1, "size_of_hydrostatic_d_pC_per_N": 14.2, "largest_longitudinal_g_mV_m_per_N": 77.0, "largest_thickness_coupling_k2_percent": 15.7, "largest_shear_thickness_coupling_k2_percent": 36.5, "largest_clamped_film_e31f_C_per_m2": 3.73, "largest_harvesting_figure_GPa": 22.5, "e_C_per_m2": {"e14": 1.35, "e16": -2.97, "e21": -0.98, "e22": -1.31, "e23": -0.87, "e25": -0.25, "e34": 0.49, "e36": -0.53}, "d_pC_per_N": {"d14": 37.7, "d16": -93.2, "d21": -3.9, "d22": -11.8, "d23": 1.5, "d25": -7.3, "d34": 12.3, "d36": -17.3}, "elastic_constants_GPa": {"C11": 160, "C12": 44.0, "C13": 83.0, "C22": 108, "C23": 56.9, "C33": 117, "C44": 46.1, "C55": 49.2, "C66": 33.5, "C15": -5.0, "C25": -6.4, "C35": 7.3, "C46": 4.1}}, "structure": {"cell": {"a": 12.788, "b": 5.608, "c": 10.306, "beta": 114.56}, "sites": [["Bi", "2a", 0, 0, 0], ["Bi", "2b", 0, 0.0673, 0.5], ["Bi", "4c", 0.2251, 0.5085, 0.0986], ["Te", "4c", -0.0006, 0.552, 0.2493], ["Te", "4c", 0.2328, 0.6301, 0.6354], ["O", "4c", 0.0685, 0.767, 0.4058], ["O", "4c", 0.0784, 0.331, 0.9065], ["O", "4c", 0.1003, 0.6675, 0.1662], ["O", "4c", 0.0989, 0.3019, 0.3584], ["O", "4c", 0.1033, 0.7924, 0.874], ["O", "4c", 0.111, 0.4527, 0.6699], ["O", "4c", 0.1833, 0.9416, 0.6541], ["O", "4c", 0.1849, 0.148, 0.1585]], "relaxed_in": "r²SCAN", "starting_structure": "a calculated one from the Alexandria database"}, "ground_state": {"method": "r²SCAN", "program": "dft", "energy_above_hull_meV_per_atom": 0, "magnetic_order": "none"}, "notes_on_the_results": {"notes": ["The longitudinal e is largest in size along (x, y, z) = (0.77, 0.64, −0.06), at −2.97 C/m². Of that, −0.01 comes from the electrons with the atoms held, and −2.96 from the atoms' shifts.", "A plate's most nearly longitudinal thickness vibration has a coupling k² of up to 15.7%, with the plate's normal along (x, y, z) = (−0.62, 0.78, 0.09). Along it, the static permittivity with the cell held is 38.8, and the stiffness against stretching is 118 GPa. A shear thickness vibration's k² is up to 36.5%, with the normal along (x, y, z) = (−0.96, 0.00, 0.28). Its motion is along (x, y, z) = (0.00, 1.00, 0.00), with an e of 2.92 C/m² in size and a stiffness at zero field of 32.3 GPa. The static permittivity along that normal is 51.9.", "In a film that its substrate holds in the plane, the transverse coefficient e₃₁,f, which is the charge on its faces for a stretch in the plane, is up to 3.73 C/m² in size, with the film's normal along (x, y, z) = (0.86, 0.41, 0.29). With that normal, e₃₁,f is +3.73 C/m² for a stretch along (x, y, z) = (−0.51, 0.69, 0.51), against −0.86 for one across that. Of the +3.73, +0.04 comes from the electrons with the atoms held, and +3.69 from the atoms' shifts. The harvesting figure e₃₁,f²/ε is up to 22.5 GPa, with the normal along (x, y, z) = (0.81, 0.53, 0.23), where e₃₁,f is 3.64 C/m² in size and the film's relative permittivity is 66.8.", "In size, the largest longitudinal d is 40.0 pC/N, along (x, y, z) = (0.79, 0.62, −0.05). The largest voltage coefficient g of a plate with electrodes on its faces, which is d over the free crystal's permittivity, both along its normal, is 77.0 mV m/N, along (x, y, z) = (−0.59, 0.77, 0.24). The largest shear coefficient of any cut is 94.1 pC/N in size, with the field along (x, y, z) = (−1.00, 0.00, 0.10), and the shear in a plane that contains the field. The hydrostatic coefficient, which is the polarisation that an equal pressure on all sides gives, is 14.2 pC/N in size. For a field along the polar axis, in whichever sense gives the larger result, the least of the three principal strain coefficients is −3.4 pC/N.", "The remaining notes are on the crystal's structure and ground state.", "Without spin–orbit coupling, a wide gap in r²SCAN of an oxide of Bi is typically within about 10% of the measured edge of absorption."]}, "run_times": {"this_property": ["r²SCAN DFPT Γ-point phonons, permittivity and Born charges with their ground state (24 atoms, 30 k-points, further k-points of its own for the field's response): 97 s on 16 vCPUs (AMD EPYC).", "r²SCAN single point with Berry-phase polarisation, 9 runs (24 atoms, 5×5×5 k-mesh): 65 s to 2.0 min each on 16 vCPUs (AMD EPYC), summing to 13 min.", "Together these used 3.9 vCPU-hours."]}}